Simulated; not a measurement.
{"formula": "Ga2Sn2S5", "space_group": "Pna2_1", "property": "an insulator's optical gap, which is its quasiparticle gap less the exciton's binding", "method": {"name": "G₀W₀ with the Wannier–Mott model, starting from the crystal as relaxed in r²SCAN", "program": "dft", "as_run": ["Optical gap by G₀W₀, with the Wannier–Mott model in place of the Bethe–Salpeter equation, in the DFT code, from r²SCAN's states on its structure from r²SCAN. Spin–orbit coupling, phonons and the ions' screening are left out."], "by_quantity": ["optical gap: G₀W₀ and the Wannier–Mott model, for the lowest exciton, which may be dark or indirect; with the binding by the Wannier–Mott model"], "in_general": "The lowest singlet exciton's binding energy is taken off G₀W₀'s gap from r²SCAN, which copper can make 1 eV too low. Spin–orbit coupling, phonons and the ions' screening are left out. The result missed 45 measured optical gaps above 3 eV by 0.4 eV on average, against HSE06's 0.8. It was 0.3 eV too high in d⁰ and f⁰ oxides under 5 eV, probably partly because our basis is incomplete, and averaged 0.3 too low above 5 eV. The DFT code calculates the quasiparticle levels and solves the equation. Our own scripts extrapolate both in k-points and basis, subtract the binding from the gap, and use the Wannier–Mott formula for an exciton that is too wide.", "caveats": ["No parameter was fitted to measurement, but r²SCAN is G₀W₀'s usual start here because it came nearest to measured gaps in tests, which may have included this crystal."]}, "notes": ["Optical gap by G₀W₀, with the Wannier–Mott model in place of the Bethe–Salpeter equation, in the DFT code, from r²SCAN's states on its structure from r²SCAN. Spin–orbit coupling, phonons and the ions' screening are left out."], "caution": "Some of these results are doubtful; see the notes after them.", "values": {"optical_gap_by_G₀W₀_and_the_Wannier–Mott_model_in_eV": "2.58 (with the binding by the Wannier–Mott model)", "energy_of_the_lowest_direct_exciton_by_G₀W₀_and_the_Wannier–Mott_model_in_eV": 2.64, "excess_of_the_least_direct_gap_over_the_band_gap_by_G₀W₀_before_the_exciton_in_eV": 0.07, "binding_energy_of_the_exciton_that_the_optical_gap_counts_in_eV": "0.07 (by the Wannier–Mott model)", "band_gap_by_G₀W₀_before_the_exciton_in_eV": 2.65, "is_found_to_have_a_dark_or_weak_lowest_exciton_with_no_bright_line_within_0.4_eV_(counted_as_no_if_its_brightness_isn't_calculated)": false}, "structure": {"cell": {"a": 12.554, "b": 6.328, "c": 10.973}, "sites": [["Ga", "4a", 0.1815, 0.1546, 0], ["Ga", "4a", 0.2307, 0.6471, 0.1663], ["Sn", "4a", 0.0215, 0.4469, 0.5256], ["Sn", "4a", 0.0377, 0.0496, 0.297], ["S", "4a", 0.0059, 0.1438, 0.0588], ["S", "4a", 0.0597, 0.6469, 0.2416], ["S", "4a", 0.1736, 0.9802, 0.8157], ["S", "4a", 0.2131, 0.4904, 0.6424], ["S", "4a", 0.228, 0.4956, 0.9799]], "relaxed_in": "r²SCAN", "starting_structure": "a measured one from the Crystallography Open Database"}, "notes_on_the_results": {"notes": ["Band gap by G₀W₀: 2.65 eV, indirect, from Γ to a point near k = (0.36, 0.32, 0.02). The least direct gap is 2.71 eV, at a point near k = (0, 0.27, 0). Here k is in the reciprocal axes of the conventional cell.", "The exciton is too wide for the equation's k-meshes, so its binding there isn't settled. The Wannier–Mott model stands in, with r²SCAN's masses and an electronic permittivity of 7.36 by perturbation theory. It gives a binding energy of 0.07 eV. The exciton's brightness isn't calculated.", "Optical gap: 2.58 eV, with a numerical error of about 0.07 eV. The binding energy is taken off the band gap, which lies a little under the least direct one.", "Spin–orbit coupling narrows r²SCAN's gap by 0.06 eV, which isn't included."], "on_the_method": {"caveats": ["The exciton is too wide for the equation's k-meshes, so its binding there isn't settled. The Wannier–Mott model stands in, with r²SCAN's masses and an electronic permittivity of 7.36 by perturbation theory. It gives a binding energy of 0.07 eV."], "uncertainty_of_the_calculation": {"optical gap": "0.07 eV"}}}, "run_times": {"this_calculation": ["G₀W₀@r²SCAN quasiparticle energies with their ground state, 3 runs (36 atoms): from 38 s (2 k-points, 2,148 bands, 100 eV screening cutoff) to 2.4 min (4 k-points, 2,148 bands, 100 eV screening cutoff) on 16 vCPUs (AMD EPYC), summing to 4.3 min.", "G₀W₀@r²SCAN quasiparticle energies with their ground state, 3 runs (36 atoms): from 2.0 min (2 k-points, 4,428 bands, 165 eV screening cutoff) to 12 min (2 k-points, 8,531 bands, 260 eV screening cutoff) on 60 vCPUs, summing to 16 min.", "r²SCAN single point with band energies, 2 runs (36 atoms, 12 k-points): 21 s (bands at 2 k-points) and 26 s (bands at 4 k-points) on 4 vCPUs.", "r²SCAN single point with band energies, 3 runs (36 atoms, 54 k-points): from 19 s (bands at 1 k-point) to 1.9 min (bands at 53 k-points) on 16 vCPUs, summing to 3.0 min.", "r²SCAN DFPT permittivity and Born charges with their ground state (36 atoms, 45 k-points, 360-point k-mesh for the field's response in a reduced basis): 21 min on 16 vCPUs (AMD EPYC).", "BSE@r²SCAN singlet and triplet excitons with their ground state and RPA screening, 3 runs (36 atoms, 9 valence and 10 conduction bands, 700 empty bands in the screening, 50 eV screening cutoff): from 3.8 min (8 k-points) to 21 min (30 k-points) on 16 vCPUs, summing to 33 min.", "r²SCAN+SOC single point with band energies (36 atoms, 12 k-points, with a search for the band edges over many further k-points): 2.4 min on 16 vCPUs (AMD EPYC).", "Together these used 33 vCPU-hours."]}}